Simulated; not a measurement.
{"formula": "Sr2PdIn6", "space_group": "P-3m1", "property": "orbital make-up of the electronic states", "method": {"name": "r²SCAN, with Löwdin's projections of the states", "program": "our DFT code", "known_error": "In our tests on 61 crystals, our DFT code and VASP agreed within 0.05 eV on a centre and 1 point on a share nine times in ten, but another choice of orbitals often changes a share by 10 to 60% of itself, and typically moves a centre by 0.1 eV, or by 0.3 for an early metal's d and 0.7 for a metal's p."}, "notes": ["Our DFT code projects the states on free atoms' orbitals, made orthogonal by Löwdin's method, and our own script averages over energy, so counts and shares are approximate.", "A shell's centre is the mean energy of the middle 80% of its filled states, over all its element's atoms, and its marks are the means around their 10% and 90% points. Its count includes its share of the bonds, so a formally empty shell has one too.", "Energies are from the Fermi level, and states are counted down to −12 eV, or −17 for In 5s and In 5p. A shell may have gaps between its marks, so its centre is a mean and needn't be a level. Weight in a distant band can pull a mark far out, and the centre too.", "Densities of states are of both spins, and are converged to about 5%, except beside narrow peaks and in dips. Those at the Fermi level are averaged over about 0.1 eV, so beside a steep edge they take in its tail.", "The rest of the states lies in shells that aren't named, such as most elements' outer s, or in no orbital, as between the atoms. Most metals' empty p shells aren't projected on, so their neighbours' counts and shares take in part of that weight.", "The empty d shell of Sr is projected on for the shares, and not for the counts.", "The d shell of Sr is wide enough to take in part of the neighbours' states, so its weight at the Fermi level can be too high.", "These states are calculated without spin–orbit coupling, which would split In 5p."], "values": {"filled_shells": {"Pd 4d": {"electrons_per_atom": 9.4, "centre_eV": -3.0, "lower_mark_eV": -4.1, "upper_mark_eV": -1.9}, "In 5s": {"electrons_per_atom": 1.3, "centre_eV": -5.26, "lower_mark_eV": -8.2, "upper_mark_eV": -1.6}, "In 5p": {"electrons_per_atom": 2.2, "centre_eV": -2.59, "lower_mark_eV": -6.6, "upper_mark_eV": -0.4}}, "states_at_the_fermi_level_per_eV_per_atom": 0.47, "mean_states_per_eV_per_atom_in_ranges_from_the_fermi_level": {"−1.5 to 0 eV": 0.51, "−0.3 to 0 eV": 0.53, "0 to 0.3 eV": 0.48, "0 to 1.5 eV": 0.38}, "shares_at_the_fermi_level_percent": {"In 5p": 55, "Sr 4d": 23, "In 5s": 12, "Pd 4d": 7, "the rest": 4}, "states_at_the_fermi_level_per_eV_per_atom_of_its_element": {"Sr 4d": 0.48, "Pd 4d": 0.29, "In 5s": 0.081, "In 5p": 0.39}}, "structure": {"cell": {"a": 6.56, "c": 6.358}, "sites": [["Sr", "2d", "1/3", "2/3", 0.155], ["Pd", "1a", 0, 0, 0], ["In", "6i", 0.1711, 0.8289, 0.6861]], "relaxed_in": "r²SCAN", "starting_structure": "a calculated one from the Alexandria database"}, "ground_state": {"method": "r²SCAN", "program": "our DFT code", "energy_above_hull_meV_per_atom": 77, "magnetic_order": "none"}, "notes_on_the_results": {"notes": ["Within 1.5 eV of the Fermi level the density of states, per eV and atom and averaged over about 0.1 eV, is highest (0.55) at −0.20 eV. Within 1.5 eV of the Fermi level it is lowest (0.26) at +1.35 eV."]}, "run_times": {"this_property": ["Our DFT code, r²SCAN single point with density of states, 2 runs (9 atoms, 6×6×6 k-mesh, 1,584-point k-mesh for the density of states): 21 to 23 s each on 16 vCPUs (AMD EPYC).", "Of these, the runs added for the analysis of the shells (methods run: r²SCAN) used 5.6 vCPU-minutes.", "Of these, the runs added for the analysis of the Fermi level (methods run: r²SCAN) used 6.1 vCPU-minutes.", "A calculation may also rest on runs that weren't added for it."]}}